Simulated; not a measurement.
{"formula": "Co3Ga2Ge2", "space_group": "Immm", "property": "orbital make-up of the electronic states", "method": {"name": "r²SCAN, with Löwdin's projections of the states", "program": "our DFT code", "known_error": "In our tests on 61 crystals, our DFT code and VASP agreed within 0.05 eV on a centre and 1 point on a share nine times in ten, but another choice of orbitals often changes a share by 10 to 60% of itself, and typically moves a centre by 0.1 eV, or by 0.3 for an early metal's d and 0.7 for a metal's p."}, "notes": ["Our DFT code projects the states on free atoms' orbitals, made orthogonal by Löwdin's method, and our own script averages over energy, so counts and shares are approximate.", "A shell's centre is the mean energy of the middle 80% of its filled states, over all its element's atoms, and its marks are the means around their 10% and 90% points. Its count includes its share of the bonds, so a formally empty shell has one too.", "Energies are from the Fermi level, and states are counted down to −12 eV, or −17 for Ga 4s, Ga 4p, Ge 4s and Ge 4p. A shell may have gaps between its marks, so its centre is a mean and needn't be a level. Weight in a distant band can pull a mark far out, and the centre too.", "Densities of states are of both spins, and are converged to about 5%, except beside narrow peaks and in dips. Those at the Fermi level are averaged over about 0.1 eV, so beside a steep edge they take in its tail.", "The rest of the states lies in shells that aren't named, such as most elements' outer s, or in no orbital, as between the atoms. Most metals' empty p shells aren't projected on, so their neighbours' counts and shares take in part of that weight.", "The remaining notes are on the crystal's structure and ground state.", "r²SCAN puts the magnetic metals Cr, Fe and Co too low in energy beside many of their compounds, so one that has been made can seem unstable, most of all where that element is among its competing phases.", "r²SCAN can give a metal moments that are too large, or that the real one lacks, and can choose the wrong order."], "values": {"filled_shells": {"Co 3d": {"electrons_per_atom": 8.0, "centre_eV": -1.98, "lower_mark_eV": -4.2, "upper_mark_eV": -0.7}, "Ga 4s": {"electrons_per_atom": 1.1, "centre_eV": -7.57, "lower_mark_eV": -11.1, "upper_mark_eV": -3.8}, "Ga 4p": {"electrons_per_atom": 2.2, "centre_eV": -4.73, "lower_mark_eV": -10.7, "upper_mark_eV": -1.2}, "Ge 4s": {"electrons_per_atom": 1.3, "centre_eV": -9.66, "lower_mark_eV": -12.2, "upper_mark_eV": -4.8}, "Ge 4p": {"electrons_per_atom": 2.8, "centre_eV": -4.68, "lower_mark_eV": -8.7, "upper_mark_eV": -1.6}}, "states_at_the_fermi_level_per_eV_per_atom": 0.38, "mean_states_per_eV_per_atom_in_ranges_from_the_fermi_level": {"−1.5 to 0 eV": 1.05, "−0.3 to 0 eV": 0.42, "0 to 0.3 eV": 0.38, "0 to 1.5 eV": 0.39}, "shares_at_the_fermi_level_percent": {"Co 3d": 66, "Ge 4p": 12, "Ga 4p": 10, "Ge 4s": 4, "Ga 4s": 3, "the rest": 6}, "states_at_the_fermi_level_per_eV_per_atom_of_its_element": {"Co 3d": 0.59, "Ga 4s": 0.036, "Ga 4p": 0.14, "Ge 4s": 0.049, "Ge 4p": 0.16}}, "structure": {"cell": {"a": 3.947, "b": 4.059, "c": 11.35}, "sites": [["Co", "2a", 0, 0, 0], ["Co", "4i", 0, 0, 0.2396], ["Ga", "4j", 0.5, 0, 0.3833], ["Ge", "4j", 0.5, 0, 0.1244]], "relaxed_in": "r²SCAN", "starting_structure": "a calculated one from the Alexandria database"}, "ground_state": {"method": "r²SCAN", "program": "our DFT code", "energy_above_hull_meV_per_atom": 57, "magnetic_order": "ferromagnetic"}, "notes_on_the_results": {"notes": ["Within 1.5 eV of the Fermi level the density of states, per eV and atom and averaged over about 0.1 eV, is highest (2.31) at −1.45 eV. It stays above half of that from −1.98 to −1.02 eV, which reaches beyond those 1.5 eV. Within 1.5 eV of the Fermi level it is lowest (0.26) at +0.55 eV."]}, "run_times": {"this_property": ["Our DFT code, r²SCAN single point with density of states (7 atoms, 10×10×10 k-mesh, 18×18×18 k-mesh for the density of states, spin-polarised): 63 s on 16 vCPUs (AMD EPYC)."]}}